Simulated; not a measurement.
{"series": "desorption of a radical, as the reaction changes (crystal: 4H-SiC; face: (11-20); cover of the other sites: H; other atom's group: H; at a surface Si atom)", "what_changes": "the reaction", "about": "These values are gathered from the members' own records, and the series may have further members that aren't given here. A pair of members is compared in the methods that have both. The methods disagree on it if two put it in opposite orders, each by more than any stated margin, and it's otherwise too close to tell if one is within that margin. Signs are counted likewise. A percentage is null where the mean size is within the margin. Agreement between methods doesn't show that they're right.", "quantities": [{"quantity": "the desorption energy, in eV", "methods_and_checks": ["Plane-wave PAW DFT on slabs in the DFT code, with no zero-point terms. A learned potential proposed the structures, r²SCAN+rVV10 converged them, and any other method is a single point on those. Too few measurements were found to check this sort of step. Against the measured barrier to methyl's desorption from GaAs(001), whose face and coverage needn't be ours, r²SCAN+rVV10 was 0.37 eV too low (19% of its size). On the same structures the error was 0.26 eV (13%) in HSE06-D3(BJ), 0.36 eV (18%) in rev-vdW-DF2, 0.74 eV (38%) in RPBE. RPBE has no dispersion term, so can put a state that dispersion binds, as it does a large adsorbed molecule, far too high. The methods' agreement is therefore also counted without it."], "members": [{"member": "CH₃* → CH₃(g)", "r²SCAN+rVV10": 3.61, "HSE06-D3(BJ)": 3.86, "rev-vdW-DF2": 3.72, "RPBE": 3.15, "ωB97M-V": 4.06}, {"member": "Cl* → Cl(g)", "r²SCAN+rVV10": 4.85, "HSE06-D3(BJ)": 4.95, "rev-vdW-DF2": 4.79, "RPBE": 4.25, "ωB97M-V": 5.09}, {"member": "H* → H(g)", "r²SCAN+rVV10": 3.91, "HSE06-D3(BJ)": 3.94, "rev-vdW-DF2": 3.98, "RPBE": 3.7, "ωB97M-V": 4.17}, {"member": "NH₂* → NH₂(g)", "r²SCAN+rVV10": 4.46, "HSE06-D3(BJ)": 4.61, "rev-vdW-DF2": 4.52, "RPBE": 3.91, "ωB97M-V": 4.86}, {"member": "SiH₃* → SiH₃(g)", "r²SCAN+rVV10": 3.06, "HSE06-D3(BJ)": 3.37, "rev-vdW-DF2": 3.1, "RPBE": 2.52, "ωB97M-V": 3.44}], "agreement": {"margin": 0.03, "all methods but RPBE": {"on_each_member's_sign": {"agree": 5, "disagree": 0}, "on_each_pair's_order": {"agree": 10, "disagree": 0}}, "all methods": {"on_each_member's_sign": {"agree": 5, "disagree": 0}, "on_each_pair's_order": {"agree": 10, "disagree": 0}}, "HSE06-D3(BJ) against r²SCAN+rVV10": {"on_each_member's_sign": {"agree": 5, "disagree": 0}, "on_each_pair's_order": {"agree": 10, "disagree": 0}, "mean_difference": 0.168, "mean_absolute_difference_as_percent_of_the_mean_size": 4.2, "mean_absolute_difference_in_changes_between_members_as_percent_of_their_mean_size": 16.0}, "rev-vdW-DF2 against r²SCAN+rVV10": {"on_each_member's_sign": {"agree": 5, "disagree": 0}, "on_each_pair's_order": {"agree": 10, "disagree": 0}, "mean_difference": 0.044, "mean_absolute_difference_as_percent_of_the_mean_size": 1.7, "mean_absolute_difference_in_changes_between_members_as_percent_of_their_mean_size": 8.4}, "ωB97M-V against r²SCAN+rVV10": {"on_each_member's_sign": {"agree": 5, "disagree": 0}, "on_each_pair's_order": {"agree": 10, "disagree": 0}, "mean_difference": 0.346, "mean_absolute_difference_as_percent_of_the_mean_size": 8.7, "mean_absolute_difference_in_changes_between_members_as_percent_of_their_mean_size": 12.6}, "RPBE against r²SCAN+rVV10": {"on_each_member's_sign": {"agree": 5, "disagree": 0}, "on_each_pair's_order": {"agree": 10, "disagree": 0}, "mean_difference": -0.472, "mean_absolute_difference_as_percent_of_the_mean_size": 11.9, "mean_absolute_difference_in_changes_between_members_as_percent_of_their_mean_size": 19.6}}}]}